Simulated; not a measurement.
{"material": "amorphous SiO₂/largely crystalline HfO₂ with an oxide layer of 50% Be and 50% Mg", "family": "dipole layers between amorphous silica and largely crystalline hafnia", "design": {"dopant": "Mg", "codopant": "Be", "share": 50}, "added_cations_1e14_per_cm2": {"Be": 3.63, "Mg": 3.63}, "method": "Learned potentials made this structure. NEP89 quenched the two films, and PET-MAD relaxed them, and then, with every mass set to 25 u, melted the middle of the stack at 5000 K, held it at 3200 K for 4.5 ps, cooled it to 1400 K in 9 ps and then to 100 K, and relaxed it. r²SCAN at 500 eV (PAW, Γ point, dipole correction) then relaxed it for up to 12 steps, towards 0.12 eV/Å. Atoms tagged 0 stayed where the potentials put them, and those tagged 2 moved as one body. The undoped stacks' and crystalline oxides' values were calculated beforehand in the DFT code, with the same PAW files. A threshold shift is the vacuum step of a blank, which is the same stack with a layer of HfO₂, less this stack's.", "check_against_measurements": "This method missed its check: for six elements, differences between mean shifts were 0.32 V off, where 0.25 was allowed and predicting no change gives 0.44. That supports a large change's direction, and not its size. The other quantities are unchecked. No measured shift was compared for Be.", "limits": "There is no silicon channel, gate metal or fixed charge, and the layer was put at the interface by hand. The potentials have no explicit long-range electrostatics. PET-MAD's energies favour large dipoles more than r²SCAN's do, so it probably exaggerates differences between layers. The slab's free faces can set its gap. The melt's height is fixed by an assumed volume for each oxide, which the added thickness mostly repeats.", "note": "This is one small glass. Its step scatters from glass to glass by 0.6 to 1.2 V, depending on the layer, so only the mean of many is a prediction. A state's shares are as the DFT code divides it among the atoms, and another division would give other shares.", "zero_of_the_shifts": "The blank only adds HfO₂ to HfO₂, which should shift nothing, yet its vacuum step lies 0.26 ± 0.05 V from that of the stack with no layer, for an unknown cause. So the zero of these shifts is unsure by about that much, and those from the blank were mostly more negative than the measured ones. This layer's mean shift is negative from the blank and positive from the stack with no layer, so the calculation doesn't show which way it moves a threshold.", "threshold_shift_of_all_cells_V": {"mean": -0.134, "standard_error": 0.073, "cells": 125, "mean_from_the_stack_with_no_layer": 0.137}, "r2SCAN": {"vacuum_step_hafnia_less_silica_eV": -0.344, "slab_gap_eV": 4.025, "highest_filled_state_shares": {"O": 0.95, "Si": 0.0, "Hf": 0.04, "Be": 0.0, "Mg": 0.0}, "lowest_empty_state_shares": {"O": 0.38, "Si": 0.01, "Hf": 0.59, "Be": 0.01, "Mg": 0.0}, "threshold_shift_V": -0.11, "largest_force_left_eV_per_angstrom": 0.118, "dopants": {"Be": {"effective_coordination_number": 3.18, "oxygen_bond_angstrom": 1.575, "share_of_its_oxygens_on_Si": 0.58, "share_of_its_oxygens_on_Hf": 0.5}, "Mg": {"effective_coordination_number": 4.09, "oxygen_bond_angstrom": 2.025, "share_of_its_oxygens_on_Si": 0.72, "share_of_its_oxygens_on_Hf": 0.33}}, "Si_O_Si_bridges": 37, "oxygens_on_one_Si": 22, "O_O_bonds": 0}, "structure_from_the_learned_potentials": {"cell_angstrom": [10.5, 10.5, 28.0], "elements": "O O Si Si Si O O O Si O O Si O O Si O Si O Si Si O O O O O Si O Si O O O O Si O Si Si O O Si O O O O Si O O O O O O Si O O Si O O O O O O Si O Si O Si Si O O O Si Si O O O O O O O Hf O O Hf O Hf O Hf Hf O Hf O Hf Hf O O Hf O O O Hf O O O O O O Hf O O Hf O O Hf O O Hf O Hf O Hf O Hf Hf Hf O Hf O Hf O O O Hf O O O O O O O O O Hf O O Hf O Be Be Mg Mg Mg Be O O O O O Mg Be O O", "tags": "1110001110011001101110100001111000000010001001111010111100111110101110002211112111212211122112112221222112211121111121111221221112121211221111121111111111111111", "positions_angstrom": [[5.592, 10.089, 11.165], [9.128, 1.643, 10.758], [0.978, 5.123, 11.132], [5.177, 0.056, 6.916], [10.236, 8.836, 7.301], [8.065, 0.122, 8.615], [2.051, 2.257, 13.237], [2.958, 9.383, 9.585], [6.4, 3.12, 10.841], [1.141, 4.42, 7.695], [4.697, 5.555, 5.735], [0.68, 2.83, 13.929], [9.532, 10.432, 16.889], [2.021, 5.082, 5.33], [1.091, 3.98, 6.129], [10.371, 7.916, 13.924], [6.77, 8.337, 14.489], [6.965, 6.523, 6.878], [9.063, 8.386, 9.998], [4.853, 5.364, 9.386], [1.216, 6.026, 9.769], [5.476, 10.496, 8.478], [8.253, 7.182, 9.21], [4.266, 1.364, 6.516], [8.49, 2.088, 6.886], [3.159, 6.142, 5.861], [2.283, 10.496, 5.545], [4.594, 0.822, 11.675], [2.324, 4.526, 11.796], [0.946, 0.616, 10.301], [4.948, 6.91, 9.574], [9.384, 10.019, 6.506], [2.674, 8.983, 6.059], [4.204, 9.258, 6.636], [2.622, 1.268, 6.529], [8.585, 3.684, 6.542], [8.774, 4.814, 7.722], [2.877, 6.382, 7.448], [2.33, 0.318, 9.594], [6.706, 0.15, 6.309], [2.934, 7.616, 5.177], [1.292, 8.655, 6.89], [4.117, 1.114, 15.65], [8.154, 0.487, 7.037], [1.854, 2.555, 5.95], [8.097, 9.494, 10.77], [3.314, 4.665, 9.286], [1.855, 9.736, 13.133], [7.749, 3.634, 11.6], [9.471, 7.399, 7.109], [5.246, 5.914, 15.608], [7.084, 4.106, 5.951], [7.149, 0.551, 13.006], [9.29, 3.035, 11.465], [6.594, 2.199, 9.583], [7.06, 8.468, 12.9], [10.009, 3.853, 5.696], [5.543, 4.683, 8.099], [2.506, 7.179, 13.784], [0.477, 5.924, 12.434], [9.708, 6.87, 12.785], [9.626, 7.667, 11.347], [1.53, 8.377, 13.955], [2.164, 1.002, 8.088], [7.067, 9.814, 11.99], [2.068, 5.464, 8.511], [10.332, 4.041, 10.711], [3.433, 1.261, 10.579], [6.649, 5.156, 16.037], [8.352, 6.4, 7.741], [6.032, 5.204, 6.625], [10.206, 9.215, 8.882], [9.32, 3.349, 21.179], [1.814, 10.21, 20.56], [6.845, 7.51, 17.616], [10.491, 3.104, 17.136], [1.754, 0.717, 17.001], [6.324, 3.135, 14.249], [3.256, 8.61, 21.008], [2.062, 1.746, 19.079], [9.866, 5.238, 19.116], [10.12, 8.635, 16.249], [9.898, 8.693, 22.823], [5.662, 3.648, 19.679], [1.844, 1.615, 22.485], [3.025, 1.573, 20.822], [5.948, 1.244, 14.564], [4.916, 5.693, 19.908], [7.939, 4.282, 14.58], [4.073, 3.392, 20.974], [8.631, 1.43, 20.974], [0.702, 0.156, 18.778], [2.412, 3.093, 16.535], [6.755, 4.766, 21.719], [5.893, 0.084, 19.927], [4.238, 0.575, 13.226], [9.71, 7.043, 20.937], [7.157, 7.756, 22.75], [5.882, 6.63, 21.798], [1.443, 9.053, 15.466], [9.825, 10.185, 20.683], [1.449, 3.565, 20.685], [1.925, 8.661, 22.638], [6.812, 2.088, 20.34], [5.956, 9.58, 15.148], [0.571, 6.936, 22.398], [1.668, 6.825, 20.7], [4.506, 3.639, 17.914], [6.932, 9.566, 17.082], [2.339, 5.208, 18.958], [1.837, 5.04, 22.708], [2.423, 0.619, 14.433], [0.62, 1.607, 15.026], [5.398, 4.427, 10.636], [8.732, 1.754, 17.13], [7.6, 10.484, 18.708], [8.664, 5.253, 20.939], [4.663, 1.537, 19.203], [3.044, 4.894, 17.072], [8.121, 8.448, 15.46], [0.801, 6.697, 18.708], [2.968, 5.186, 20.999], [0.456, 3.398, 22.379], [4.502, 6.44, 16.998], [8.327, 8.553, 21.345], [9.84, 1.433, 22.666], [3.561, 1.748, 17.494], [1.172, 5.764, 16.856], [5.245, 9.53, 18.152], [7.324, 10.346, 21.342], [5.094, 7.436, 18.742], [9.861, 5.224, 22.72], [9.534, 7.28, 17.594], [5.341, 8.401, 20.561], [7.405, 6.954, 20.282], [5.802, 7.048, 14.612], [3.886, 6.776, 22.06], [4.252, 0.034, 21.246], [6.87, 1.095, 16.45], [7.389, 4.461, 18.905], [8.091, 5.848, 17.618], [3.198, 7.962, 19.12], [3.976, 5.043, 15.08], [0.632, 10.283, 22.272], [8.639, 2.656, 15.421], [0.148, 4.58, 16.18], [6.732, 0.773, 9.08], [0.363, 3.431, 19.065], [3.523, 3.32, 10.96], [2.384, 5.301, 13.72], [1.093, 2.16, 16.477], [9.82, 2.992, 13.023], [8.542, 5.953, 13.395], [0.77, 8.765, 18.17], [0.872, 4.251, 14.692], [9.144, 5.113, 16.089], [4.734, 8.812, 9.422], [10.018, 0.719, 10.055], [9.711, 1.684, 19.101], [5.296, 2.311, 11.791]]}, "structure_after_r2SCAN": {"cell_angstrom": [10.5, 10.5, 28.0], "elements": "O O Si Si Si O O O Si O O Si O O Si O Si O Si Si O O O O O Si O Si O O O O Si O Si Si O O Si O O O O Si O O O O O O Si O O Si O O O O O O Si O Si O Si Si O O O Si Si O O O O O O O Hf O O Hf O Hf O Hf Hf O Hf O Hf Hf O O Hf O O O Hf O O O O O O Hf O O Hf O O Hf O O Hf O Hf O Hf O Hf Hf Hf O Hf O Hf O O O Hf O O O O O O O O O Hf O O Hf O Be Be Mg Mg Mg Be O O O O O Mg Be O O", "tags": "1110001110011001101110100001111000000010001001111010111100111110101110002211112111212211122112112221222112211121111121111221221112121211221111121111111111111111", "positions_angstrom": [[5.621, 10.07, 11.067], [9.11, 1.707, 10.529], [0.912, 5.133, 11.052], [5.177, 0.056, 6.916], [10.236, 8.836, 7.301], [8.065, 0.122, 8.615], [2.146, 2.215, 13.113], [2.916, 9.337, 9.527], [6.358, 3.089, 10.833], [1.141, 4.42, 7.695], [4.697, 5.555, 5.735], [0.746, 2.79, 13.738], [9.529, 10.398, 16.677], [2.021, 5.082, 5.33], [1.091, 3.98, 6.129], [10.387, 7.892, 13.838], [6.768, 8.299, 14.344], [6.965, 6.523, 6.878], [9.081, 8.39, 9.968], [4.834, 5.34, 9.39], [1.209, 6.076, 9.732], [5.476, 10.496, 8.478], [8.246, 7.187, 9.203], [4.266, 1.364, 6.516], [8.49, 2.088, 6.886], [3.159, 6.142, 5.861], [2.283, 10.496, 5.545], [4.58, 0.754, 11.612], [2.237, 4.479, 11.696], [0.903, 0.582, 10.266], [4.93, 6.887, 9.573], [9.384, 10.019, 6.506], [2.674, 8.983, 6.059], [4.204, 9.258, 6.636], [2.622, 1.268, 6.529], [8.585, 3.684, 6.542], [8.774, 4.814, 7.722], [2.877, 6.382, 7.448], [2.295, 0.276, 9.576], [6.706, 0.15, 6.309], [2.934, 7.616, 5.177], [1.292, 8.655, 6.89], [4.125, 1.087, 15.522], [8.154, 0.487, 7.037], [1.854, 2.555, 5.95], [8.176, 9.535, 10.737], [3.3, 4.648, 9.272], [1.839, 9.73, 12.955], [7.715, 3.588, 11.602], [9.471, 7.399, 7.109], [5.225, 5.891, 15.423], [7.084, 4.106, 5.951], [7.167, 0.566, 12.903], [9.269, 3.045, 11.323], [6.564, 2.193, 9.56], [7.058, 8.458, 12.763], [10.009, 3.853, 5.696], [5.543, 4.683, 8.099], [2.534, 7.175, 13.603], [0.441, 5.896, 12.381], [9.688, 6.858, 12.706], [9.677, 7.68, 11.29], [1.556, 8.369, 13.777], [2.164, 1.002, 8.088], [7.087, 9.825, 11.904], [2.068, 5.464, 8.511], [10.223, 4.132, 10.566], [3.413, 1.191, 10.535], [6.627, 5.14, 15.858], [8.352, 6.4, 7.741], [6.032, 5.204, 6.625], [10.206, 9.215, 8.882], [9.293, 3.329, 20.974], [1.787, 10.19, 20.355], [6.821, 7.466, 17.421], [10.468, 3.074, 16.922], [1.749, 0.698, 16.786], [6.236, 3.133, 14.134], [3.23, 8.59, 20.803], [2.023, 1.727, 18.88], [9.852, 5.215, 18.906], [10.14, 8.597, 16.051], [9.872, 8.674, 22.618], [5.645, 3.634, 19.493], [1.818, 1.595, 22.28], [2.999, 1.554, 20.617], [5.943, 1.233, 14.463], [4.896, 5.685, 19.719], [7.891, 4.236, 14.393], [4.047, 3.372, 20.769], [8.604, 1.411, 20.769], [0.679, 0.127, 18.579], [2.39, 3.076, 16.344], [6.728, 4.746, 21.514], [5.87, 0.065, 19.736], [4.251, 0.444, 13.148], [9.684, 7.024, 20.732], [7.13, 7.737, 22.545], [5.855, 6.61, 21.593], [1.497, 9.054, 15.286], [9.798, 10.165, 20.478], [1.423, 3.546, 20.48], [1.899, 8.642, 22.433], [6.789, 2.067, 20.133], [5.978, 9.551, 15.015], [0.544, 6.916, 22.193], [1.641, 6.805, 20.495], [4.478, 3.637, 17.73], [6.96, 9.52, 16.926], [2.316, 5.193, 18.748], [1.81, 5.021, 22.503], [2.413, 0.542, 14.353], [0.614, 1.575, 14.833], [5.367, 4.397, 10.637], [8.743, 1.723, 16.923], [7.621, 10.424, 18.557], [8.638, 5.233, 20.734], [4.635, 1.523, 19.018], [3.018, 4.876, 16.874], [8.13, 8.388, 15.293], [0.787, 6.677, 18.504], [2.941, 5.166, 20.794], [0.43, 3.378, 22.174], [4.469, 6.421, 16.803], [8.3, 8.533, 21.14], [9.814, 1.413, 22.461], [3.538, 1.751, 17.327], [1.15, 5.759, 16.634], [5.265, 9.503, 17.972], [7.297, 10.327, 21.137], [5.074, 7.423, 18.541], [9.834, 5.204, 22.514], [9.517, 7.261, 17.398], [5.314, 8.381, 20.356], [7.376, 6.942, 20.075], [5.775, 7.028, 14.43], [3.86, 6.757, 21.855], [4.226, 0.014, 21.041], [6.869, 1.07, 16.325], [7.37, 4.438, 18.704], [8.086, 5.817, 17.41], [3.176, 7.956, 18.92], [3.961, 5.019, 14.886], [0.606, 10.263, 22.067], [8.591, 2.604, 15.192], [0.136, 4.563, 15.96], [6.723, 0.762, 9.084], [0.342, 3.406, 18.854], [3.469, 3.24, 10.976], [2.365, 5.297, 13.58], [1.081, 2.144, 16.275], [9.895, 2.93, 12.828], [8.49, 5.964, 13.264], [0.771, 8.744, 17.95], [0.885, 4.212, 14.511], [9.127, 5.069, 15.88], [4.704, 8.787, 9.421], [9.978, 0.684, 9.949], [9.694, 1.665, 18.892], [5.245, 2.26, 11.749]]}, "run_times": ["melt and quench of 2 cells with the learned potential PET-MAD, 64 runs (160 atoms): 2,148 to 7,943 s each on 4 vCPUs (AMD EPYC, Intel Xeon).", "r²SCAN relaxation, 126 runs (160 atoms): 101 to 791 s each on 16 vCPUs (AMD EPYC, Intel Xeon).", "HSE06 single point, 4 runs (160 atoms): 426 to 880 s each on 16 vCPUs (AMD EPYC, Intel Xeon)."]}